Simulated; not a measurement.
{"formula": "Ca2YSbO6", "space_group": "Pc", "property": "lattice thermal conductivity", "of": {"temperature_K": 600}, "method": {"name": "the phonons' Boltzmann equation with three-phonon, four-phonon and isotope scattering, and wave-like tunnelling between branches, on forces from r²SCAN", "program": "The DFT code, phono3py 4.13 and FourPhonon 1.3, with our own scripts for the force constants", "known_error": "In our tests near 300 K, some in PBEsol, crystals that were too anharmonic for this method or had imaginary modes came out at 0.3 to 4 times the measured value."}, "notes": ["The crystal is taken as perfectly ordered, and any mixing of its elements on one kind of site, as in a solid solution, would usually lower the conductivity, and greatly if their masses differ widely.", "An element's sites are numbered in the order in which the structure lists them.", "Wavevectors q are in the reciprocal axes of the conventional cell.", "The values leave out spin–orbit coupling.", "The remaining notes are on the crystal's structure and ground state.", "The gap in r²SCAN is typically 20 to 30% too narrow, by our tests."], "caution": "Some of these results are doubtful; see the notes after them.", "structure": {"cell": {"a": 5.541, "b": 5.836, "c": 9.735, "beta": 124.14}, "sites": [["Ca", "2a", 0, 0.198, 0], ["Ca", "2a", 0.2304, 0.245, 0.7466], ["Y", "2a", 0.4531, 0.3133, 0.4886], ["Sb", "2a", 0.7325, 0.2456, 0.2478], ["O", "2a", 0.0873, 0.0751, 0.3083], ["O", "2a", 0.393, 0.4288, 0.1975], ["O", "2a", 0.5012, 0.046, 0.6716], ["O", "2a", 0.6217, 0.318, 0.0194], ["O", "2a", 0.8208, 0.1857, 0.4749], ["O", "2a", 0.9948, 0.4793, 0.8285]], "relaxed_in": "r²SCAN", "starting_structure": "a guess, made by putting other elements into another crystal's structure, and relaxing or resizing it with learned potentials"}, "values": {"conductivity_W_per_m_K": null}, "ground_state": {"method": "r²SCAN", "program": "dft", "energy_above_hull_meV_per_atom": 13, "magnetic_order": "none"}, "notes_on_the_results": {"notes": ["The conductivity isn't settled, since at 600 K the calculated widths of its phonons are on average 13.0% of their frequencies, and we trust this perturbation theory only up to 8%. Without four-phonon scattering, whose calculated rates are unsure once they are so high, the mean width would be 7.3%. The fitted force constants give no imaginary phonon.", "The solution itself came to 1.26 W/(m K), as a mean over directions. That and the figures below may be far off, and count as no values. In our tests, crystals that were too anharmonic mostly came out at 0.4 to 0.9 times their measured conductivities, but CuI at 4 times. The force constants were fitted to the forces in 142 randomly displaced supercells, with Born charges found by perturbation theory with r²SCAN.", "By direction, the solution came to 1.25 W/(m K) along a, 1.25 along b and 1.27 along c.", "The heat capacity is 2.97 MJ/(m³ K). In displacements as large as classical thermal motion's, the cubic forces are 20% of the harmonic ones. The strongest bonds set that figure, which says little of a loosely held atom. Over all the modes, most of which carry little heat, the phonons' widths are on average 13.0% of their frequencies, and would be 7.3% without four-phonon scattering. Four-phonon collisions make 33% of the scattering of those that carry the heat.", "Half of the heat is carried by phonons below 81 cm⁻¹, and nine tenths below 555, in a spectrum that reaches 711. Half is carried by free paths of over 0.69 nm, in modes that hold 1.4% of the heat capacity. Half is carried by phonons that are faster than 2.6 km/s, and half by those that live longer than 0.37 ps. These medians follow whichever modes still carry the heat, so more scattering can raise them.", "By frequency, in steps of 100 cm⁻¹ from zero, the shares of the heat are 53, 14, 11, 6, 2, 4 and 8%. By branch, counted from the lowest at each wavevector, the first 6 carry 13, 27, 11, 2, 1 and 2%, and the other 54 together 44%.", "These are the 8 modes with the largest shares of the heat on this mesh of 315 wavevectors, each with its number of equivalent wavevectors, its frequency, speed and lifetime, and their joint share: branch 2 at q = (0, 1/7, 1/5), ×4, 45 cm⁻¹, 3.5 km/s, 4.6 ps, 4.6%; branch 3 at q = (0, 0, 1/5), ×2, 51 cm⁻¹, 5.7 km/s, 2.4 ps, 3.6%; branch 1 at q = (0, 1/7, 0), ×2, 30 cm⁻¹, 3.5 km/s, 4.9 ps, 3.1%; branch 2 at q = (1/9, 0, 0), ×2, 30 cm⁻¹, 3.6 km/s, 5.1 ps, 3.0%; branch 2 at q = (1/9, 1/7, 0), ×4, 45 cm⁻¹, 3.6 km/s, 2.7 ps, 2.9%; branch 2 at q = (0, 1/7, 0), ×2, 32 cm⁻¹, 3.8 km/s, 3.3 ps, 2.4%; branch 2 at q = (1/9, 1/7, −1/5), ×4, 42 cm⁻¹, 3.6 km/s, 2.0 ps, 2.0%; branch 2 at q = (0, 0, 1/5), ×2, 32 cm⁻¹, 3.8 km/s, 2.9 ps, 1.9%. The modes nearest Γ also stand for the longer waves that the mesh misses, so their shares, and those of the lowest frequencies, depend on the mesh. The four-phonon rates are sampled at random, so the lifetime and share of a mode that is scattered mostly that way can be far off.", "It would be 26% higher without four-phonon scattering, the same with one isotope of each element, and the same by relaxation times. Tunnelling between modes gives 69% of it, or 0.86 W/(m K), which is left out of the shares of the heat above. Our own correction for the longest sound waves, which phono3py's mesh samples poorly, gives 5% of the conductivity. In grains of 100 nm, whose walls scatter every phonon, it is 1.24 W/(m K), or 98% as much. That includes 0.86 W/(m K) of tunnelling, which was calculated again with the walls' scattering added to the modes' widths. Of the heat in those grains, tunnelling aside, half is carried below 95 cm⁻¹ and nine tenths below 566, and the lowest three branches carry 49%. Tunnelling isn't calculated again for the mean values without four-phonon scattering and with one isotope of each element, but is held at 0.86 W/(m K).", "By the fitted force constants, the lowest optical mode at Γ is 71 cm⁻¹, with 48% of its kinetic energy on O (31% on O2), 35% on Y and 14% on Sb; and the lowest mode of the waves that double the cell, at q = (1/2, 0, 0), is 29 cm⁻¹, with 49% of its kinetic energy on O (24% on O2), 34% on Y and 16% on Ca. Under 40 cm⁻¹ the fit can be off by tens of cm⁻¹, and can hide a weak instability. A mode can be low because its atoms are heavy, so these shares needn't show which atom is held most loosely.", "At 600 K its phonons are strongly damped. Heat then also shifts their frequencies, which is left out, and can change the value by a third or more.", "A separate calculation of its harmonic spectrum, by frozen waves, found no imaginary mode at its own wavevectors.", "The remaining notes are on the crystal's structure and ground state.", "The crystal lies 13 meV per atom above another structure of this formula, one from our own calculations in space group P2_1/c."]}, "run_times": {"this_property": ["Drawing of randomly displaced supercells: 3 s on 4 vCPUs (AMD EPYC).", "r²SCAN single point, 142 runs: from 5 s (60 atoms, 6 k-points) to 36 s (100 atoms, 2×2×2 k-mesh) on 16 vCPUs, summing to 28 min.", "r²SCAN single point, 4 runs: from 16 s (60 atoms, 4 k-points) to 19 s (80 atoms, 2 k-points) on 4 vCPUs (AMD EPYC), summing to 69 s.", "r²SCAN DFPT permittivity and Born charges with their ground state (20 atoms, 36 k-points, further k-points of its own for the field's response): 15 s on 16 vCPUs (AMD EPYC).", "phono3py and FourPhonon, phonon Boltzmann transport with three-phonon scattering and randomly sampled four-phonon processes, after a fit of force constants to given forces (20 atoms, 315 three-phonon q-points): 13 min on 16 vCPUs (Intel Xeon).", "Together these used 11 vCPU-hours."]}}